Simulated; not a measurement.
{"formula": "Bi2CuPaS6", "space_group": "R3", "property": "spin–orbit splittings at the band edges", "method": {"name": "r²SCAN with spin–orbit coupling", "program": "dft", "known_error": "In our tests on 11 semiconductors with no atom heavier than tellurium, r²SCAN's split-off energies were typically 5% under the measured ones (in Carrier and Wei, arXiv:cond-mat/0403409), while its gaps are usually too narrow, and its spin splittings have had only one test against measurement (Sakano et al., arXiv:1205.3005)."}, "notes": ["The bands, and so the gap, were made self-consistent with spin–orbit coupling, with no atom moved.", "Coordinates of k are in the reciprocal axes of the conventional cell.", "The remaining notes are on the crystal's structure and ground state.", "Few compounds of Pa have been made, so a missing competing phase is likelier than usual.", "The ground state's two gaps alone don't show whether spin–orbit coupling has inverted the bands.", "r²SCAN+rVV10 puts Cu's and Ag's filled d levels too high, so such a compound's gap is typically 0.6 to 1.1 eV too narrow, and can close.", "With spin–orbit coupling a gap in r²SCAN+rVV10 is usually too narrow, unless the bands are inverted, so it needn't be nearer the real one than the gap without."], "caution": "Some of these results are doubtful; see the notes after them.", "values": {"r²SCAN_gap_without_the_coupling_eV": 1.48, "r²SCAN_gap_with_the_coupling_eV": 0.94, "valence_top_at": "near k = (0.1, 0.24, 0.51)", "conduction_bottom_at": "near k = (0.15, 0.01, 0.12)", "valence_spin_splitting_meV": 28, "conduction_spin_splitting_meV": 300, "conduction_spin_splitting_coefficient_α_eV_Å": 1.2}, "structure": {"cell": {"a": 6.839, "c": 18.613}, "sites": [["Bi", "3a", 0, 0, 0], ["Bi", "3a", 0, 0, 0.4878], ["Cu", "3a", 0, 0, 0.2336], ["Pa", "3a", 0, 0, 0.8039], ["S", "9b", 0.0052, 0.6341, 0.0612], ["S", "9b", 0.0119, 0.3757, 0.5608]], "relaxed_in": "r²SCAN+rVV10", "starting_structure": "a calculated one from the Alexandria database"}, "ground_state": {"method": "r²SCAN+rVV10", "program": "dft", "energy_above_hull_meV_per_atom": 79, "magnetic_order": "none"}, "notes_on_the_results": {"notes": ["In so narrow a gap the coupling may have inverted the bands, which this calculation doesn't check.", "Without the coupling, neither edge is a threefold level that lies clear of the other bands, so no split-off energy is given.", "Spins at the valence edge: the band's two branches lie 28 meV apart. The edge is a valley away from the k-points at which time reversal makes them meet, so it has no linear coefficient. Of such points the band comes nearest to the edge at the zone-boundary point k = (0, 0.5, 1), 44 meV lower, near which its branches part by 2αk, with α of 0.18 eV Å roughly along [2 1 0], 0.09 roughly along [0 1 0], and next to nothing at right angles to both.", "Spins at the conduction edge: the band's two branches lie 300 meV apart. The edge lies 0.175 Å⁻¹ from Γ, where time reversal makes them meet, and 136 meV lower than the band there. Near Γ they part by 2αk, with a linear coefficient α of 1.23 eV Å across [0 0 1] and 1.15 along it. The spins point towards the point or away from it, in a radial pattern, one way where k lies along [0 0 1] and the other way where it lies across that. Their component along any one axis makes up at most 85% of their squared length, with each direction of k weighted by its splitting squared. But the spin–orbit field that splits the branches keeps less to one axis than the spins do, since they follow it more fully along some axes than along others. The field's share, which is the largest α² over the sum of α² along α's three principal axes, is 35%, and counts as the overall share. Rashba's pattern makes up 5% of the spins' squared length, with the same weights."]}, "run_times": {"this_property": ["r²SCAN single point, 2 runs (10 atoms): 12 s (50 k-points) and 27 s (196 k-points) on 4 vCPUs (Intel Xeon).", "r²SCAN single point with band energies, 3 runs (10 atoms, 50 k-points): from 18 s (bands at 15 k-points) to 29 s (bands at 52 k-points) on 4 vCPUs (Intel Xeon), summing to 75 s.", "r²SCAN+SOC single point with band energies (10 atoms, 50 k-points, with a search for the band edges over many further k-points): 33 s on 16 vCPUs (Intel Xeon).", "Together these used 16 vCPU-minutes."]}}